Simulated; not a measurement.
{"formula": "C4H7N3O3", "space_group": "P2_1/c", "property": "relaxed structure and formation energy", "method": {"name": "r²SCAN+rVV10", "program": "dft", "known_error": "On molecular and organic crystals with hydrogen in our tests, none with a Hubbard U, it put 14 formation energies 0.1 eV per atom below their measured enthalpies, and made volumes 5% too small, on average. Its competing phases and elements may have used any of our builds. Put on one zero, their energies agreed within 0.13 meV per atom in nine of ten, but about one magnetic run in fifty ended in another state."}, "notes": ["The hull is built from a list of measured and predicted phases of these elements, in the same method. Most of those were relaxed by a learned potential and then loosely by DFT, which in a few left the potential's cell as it was.", "The formation energy leaves out zero-point energy, which matters with so much hydrogen, and in our tests those of compounds rich in N–H bonds lay 0.06 to 0.19 eV per atom below their measured enthalpies.", "The cohesive energy is relative to free atoms, and not to free molecules.", "An organic compound can lie far above the hull and still keep, since its bonds change only over high barriers.", "The groups are judged by their atoms' distances, and leave out bonds to metals.", "A label such as C1 counts that element's sites, in the structure's order.", "The formation energy is relative to graphite, H₂ molecules, O₂ molecules and N₂ molecules.", "Our list of phases has no other structure of this formula, so none was compared.", "In a crystal of molecules, the gap in r²SCAN+rVV10 was typically 35 to 45% narrower than by G₀W₀ in our tests."], "structure": {"cell": {"a": 8.811, "b": 9.797, "c": 6.895, "beta": 97.72}, "sites": [["C", "4e", 0.0963, 0.035, 0.2429], ["C", "4e", 0.1489, 0.2138, 0.7491], ["C", "4e", 0.268, 0.1333, 0.7134], ["C", "4e", 0.3351, 0.1521, 0.1795], ["H", "4e", 0.0198, 0.5622, 0.3204], ["H", "4e", 0.0372, 0.192, 0.7876], ["H", "4e", 0.0983, 0.0065, 0.3958], ["H", "4e", 0.1403, 0.5493, 0.6641], ["H", "4e", 0.2808, 0.0238, 0.7125], ["H", "4e", 0.3979, 0.062, 0.1496], ["H", "4e", 0.4858, 0.189, 0.6251], ["O", "4e", 0.1598, 0.7227, 0.0611], ["O", "4e", 0.3392, 0.6467, 0.4754], ["O", "4e", 0.3628, 0.6324, 0.9677], ["N", "4e", 0.1933, 0.1532, 0.227], ["N", "4e", 0.2862, 0.7374, 0.002], ["N", "4e", 0.382, 0.2193, 0.6706]], "relaxed_in": "r²SCAN+rVV10", "before_relaxation": {"source": "a measured one from the Crystallography Open Database", "space_group": "P2_1/c", "cell": {"a": 8.957, "b": 9.917, "c": 7.143, "beta": 96.05}, "sites": [["C", "4e", 0.0972, 0.042, 0.2461], ["C", "4e", 0.156, 0.2104, 0.746], ["C", "4e", 0.2736, 0.1344, 0.7072], ["C", "4e", 0.3338, 0.1536, 0.174], ["H", "4e", 0.0062, 0.5656, 0.3011], ["H", "4e", 0.0632, 0.1782, 0.7818], ["H", "4e", 0.1016, 0.0175, 0.3795], ["H", "4e", 0.1304, 0.5346, 0.6743], ["H", "4e", 0.2793, 0.0387, 0.7101], ["H", "4e", 0.3882, 0.0742, 0.1501], ["H", "4e", 0.471, 0.198, 0.623], ["O", "4e", 0.1541, 0.732, 0.0507], ["O", "4e", 0.337, 0.6421, 0.4768], ["O", "4e", 0.3582, 0.6408, 0.9721], ["N", "4e", 0.1952, 0.1574, 0.2245], ["N", "4e", 0.2819, 0.7448, 0], ["N", "4e", 0.3834, 0.2216, 0.6626]]}}, "values": {"formation_energy_eV_per_atom": -0.238, "energy_above_hull_meV_per_atom": 403, "cohesive_energy_eV_per_atom": 4.36, "band_gap_eV": 4.08, "gap_is_direct": true, "least_direct_gap_eV": 4.08, "density_g_per_cm3": 1.63, "volume_Å3_per_atom": 8.67, "magnetic_order": "none", "covalent_groups_of_non_metals_per_formula_unit": {"C4H7N2": 1, "NO3": 1}, "dimensions_of_bonding": 0, "is_polar": false, "nearest_neighbours_Å": {"H–N": 1.05, "C–H": 1.07, "O–N": 1.24, "C–N": 1.33}, "neighbours": {"C1": "3 H at 1.09 Å and 1 N at 1.45 Å", "C2 and C3": "1 H at 1.07 to 1.08 Å, 1 C at 1.36 Å and 1 N at 1.37 Å (C–C–N 107°)", "C4": "1 H at 1.08 Å and 2 N at 1.33 Å (N–C–N 108°)", "H1, H2, H3, H4, H5 and H6": "1 C at 1.07 to 1.09 Å", "H7": "1 N at 1.05 Å, facing 1 O at 1.65 Å (N–H···O 173°)", "O1, O2 and O3": "1 N at 1.24 to 1.27 Å", "N1": "3 C (1 at 1.33, 1 at 1.37 and 1 at 1.45 Å)", "N2": "3 O (1 at 1.24, 1 at 1.25 and 1 at 1.27 Å)", "N3": "1 H at 1.05 Å and 2 C at 1.33 and 1.37 Å (C–N–C 109°)"}, "lowest_mixture_of_other_formulas": [{"formula": "NH4CH2O2N", "space_group": "Ibam", "share_of_atoms": 0.485, "formation_energy_eV_per_atom": -0.731, "structure_is_from": "the Materials Project"}, {"formula": "NH4HCO3", "space_group": "Pccn", "share_of_atoms": 0.294, "formation_energy_eV_per_atom": -0.965, "structure_is_from": "the Materials Project"}, {"formula": "C", "share_of_atoms": 0.162}, {"formula": "N2", "space_group": "P4_2/mnm", "share_of_atoms": 0.059, "formation_energy_eV_per_atom": -0.047, "structure_is_from": "the Materials Project"}], "energy_above_that_mixture_meV_per_atom": 403}, "measured": ["Measured at 173 K: a = 8.957 Å, b = 9.917 Å, c = 7.143 Å and β = 96.05° (Smiglak et al., New Journal of Chemistry, 2012; COD 7052840). The relaxed volume is 6.5% smaller. In the measured cell, the relaxed fractional coordinates put every atom but H within 0.13 Å of its measured place, and every H within 0.28 Å. A measured place of H is often rough, above all where it was found with X-rays, which hardly see H and put it too near the atom that it is bonded to.", "Measured: volume 9.28 Å³/atom (173 K, diffraction).", "Measured: volume 8.67 Å³/atom (293 K, diffraction)."], "notes_on_the_results": {"notes": ["DFT reaches this structure both by itself and after a learned potential has taken the relaxation's first steps. No distortion of lower symmetry was looked for, except any that an order of spins or orbitals brings, so the crystal may be unstable against one.", "Its volume ends 7% smaller than in the measured structure from which it began. The calculation leaves out thermal and zero-point expansion.", "The strongest bonds, judged by their lengths, form separate C₄H₇N₂ and NO₃ groups, and the shortest contact between those is H–O at 1.65 Å. Between atoms other than H it is O–N at 2.70 Å.", "No moments survive from a start with parallel spins.", "The band gap is direct, at a point near k = (0.35, 0, −0.13). Here k is in the reciprocal axes of the conventional cell."]}, "run_times": {"relaxation_and_ground_state": ["The learned potential PET-MAD, first guess at the structure, which DFT may not use (68 atoms): 45 s on 4 vCPUs (AMD EPYC).", "r²SCAN+rVV10 single point, 2 runs (68 atoms, 16 k-points, spin-polarised): 8 to 10 s each on 16 vCPUs (AMD EPYC).", "r²SCAN+rVV10 relaxation, 5 runs (68 atoms): from 8 s (20 k-points, 2 steps) to 25 s (16 k-points, 13 steps) on 16 vCPUs (AMD EPYC), summing to 72 s.", "r²SCAN+rVV10 single point with band energies, 3 runs (68 atoms, 20 k-points): from 14 s (bands at 10 k-points) to 18 s (bands at 24 k-points) on 16 vCPUs, summing to 48 s.", "Together these used 40 vCPU-minutes."]}}